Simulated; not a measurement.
{"conductor": "Cu (fcc)", "boundary": "Σ7 (111) twist boundary", "disorientation_deg": 38.2, "guest": "Mg", "series": ["The resistance that guests add to the Σ7 (111) twist boundary of Cu (fcc)", "The resistance that Mg adds to conductors' grain boundaries"], "method": "Landauer transmission at zero bias between two semi-infinite perfect crystals, from plane-wave PAW DFT in our DFT code, in r²SCAN, PBEsol and LAK (the meta-GGA of Lebeda, Aschebrock and Kümmel), all on one structure. The junction's potential comes from a slab of 161 atoms, with about 15 Å or more of each crystal, k-points that span 38 Å or more, a Gaussian smearing of 0.1 eV and no search for lower electronic states. Each crystal's potential comes from a bulk run of its own. The plane waves fade out smoothly around 450 eV in r²SCAN, 360 eV in PBEsol and 570 eV in LAK. The conductance per area, G, is averaged over the electrons' energies at 300 K, with the atoms at rest, and is summed over 1,103 inequivalent k-points in r²SCAN, which the program refined. With G₁ and G₂ the perfect crystals' ballistic conductances, the specific resistance is 1/G − (1/G₁ + 1/G₂)/2, a formula that takes the arriving electrons' directions to be randomised. 1 fΩ m² is 10⁻¹⁵ Ω m². Those sizes and methods are of the cell with 2.58 guests per nm². The clean boundary has the same cutoffs, in its own repeat.", "structure_found_by": "The clean boundary is flat, ordered and at 0 K. 3,445 trials on interatomic potentials, ranked by the learned potential PET-MAD, proposed its forms. r²SCAN relaxed the best in a periodic bicrystal, whose boundaries are about 14 Å apart, and this is the lowest that ended soundly, or the simplest that ties with it. It was then set between two perfect crystals at r²SCAN's lattice, which were held at the offset of that bicrystal's grains, and r²SCAN relaxed the 19 Å between them again, in a slab with about 7 Å or more of each. At 0.86 guests per nm², a learned potential proposed the guest's sites, r²SCAN relaxed 12 of them, and the lowest sound one was taken. Each denser cell starts from that site in a smaller repeat, with no new search, so it needn't be the lowest form at its coverage, and whether it would form wasn't calculated. Every cell was relaxed as a bicrystal with guests at one of its two boundaries, whose grains could part and slide, and then between perfect crystals as the clean one was. The guests are an ordered array, and not a random one. The dilute guest had no moment over 0.1 μB, so no cell has spin.", "tests": "On 15 ordered grain boundaries in 11 conductors, 25 Å of each crystal in the slab changed the resistance by at most 0.5%. Relaxing a region about 10 Å thicker around each of those boundaries changed its resistance by at most 2%. As a second code, SIESTA with TBtrans repeated 200 of our smaller ordered boundaries in PBEsol, on the same structures and by the same formula. Of those, 95 had a guest, and 183 were drawn at random. It gave no result on 2 more. Our DFT code's whole resistance differed from SIESTA's by a median 1.3%, and by at most 20%. In seven null tests, in which the guest was the host's own atom in a shaken supercell, the resistance came within 1.5% of the clean boundary's, and our margin for a real change is twice that. Without the refined run, what the guests add in the main method moved by a median 0.2% of the clean boundary's resistance, and by at most 3%, in 51 cells of 19 cases. A null test at copper's coherent twin was then 3.6% off, so without that run the margin is 7% at a boundary that reflects under a tenth.", "lab_check": "We found no usable measurement of what a known amount of an impurity adds to a boundary's resistance. On elemental metals' clean boundaries this method missed its lab check, as in earlier studies, since real polycrystals resisted up to several times as much.", "the_dilute_site": {"about": "In r²SCAN, PBEsol and RPBE, on r²SCAN's structures, scaled to each method's lattice, at a fixed length and at 0 K. A negative energy favours the boundary over the guest's lowest site in the bulk. In 20 tests, twice the area moved such an energy by about 0.04 eV on average (3 to 6% of the mean size), and by 0.2 eV at most. The lab check above isn't of these energies.", "sort": "in place of Cu", "distance_from_the_boundary's_plane_A": 1.0, "segregation_energy_eV": {"r²SCAN": -0.21, "PBEsol": -0.22, "RPBE": -0.17}}, "by_coverage": [{"guests_per_nm2": 0.86, "guests'_spacing_along_their_rows_and_between_those_A": [11.6, 10.0], "doubts": ["Some of these results are doubtful; see the notes after them."], "results": {"r²SCAN": {"specific_resistance_fOhm_m2": 0.101, "conductance_per_fOhm_m2": 1.003, "perfect_crystal's_ballistic_conductance_per_fOhm_m2": 1.12, "percent_of_channels_reflected": 10.1, "percent_that_must_reflect_for_want_of_a_channel_at_the_same_wavevector_of_this_cell": 1.0, "program's_estimate_of_the_k_sum's_error_in_the_conductance_percent": 0.5}, "PBEsol": {"specific_resistance_fOhm_m2": 0.102, "conductance_per_fOhm_m2": 1.0, "perfect_crystal's_ballistic_conductance_per_fOhm_m2": 1.11, "percent_of_channels_reflected": 10.2, "percent_that_must_reflect_for_want_of_a_channel_at_the_same_wavevector_of_this_cell": 1.0, "program's_estimate_of_the_k_sum's_error_in_the_conductance_percent": 0.5}, "LAK": {"specific_resistance_fOhm_m2": 0.102, "conductance_per_fOhm_m2": 1.002, "perfect_crystal's_ballistic_conductance_per_fOhm_m2": 1.12, "percent_of_channels_reflected": 10.2, "percent_that_must_reflect_for_want_of_a_channel_at_the_same_wavevector_of_this_cell": 1.0, "program's_estimate_of_the_k_sum's_error_in_the_conductance_percent": 0.4}}, "clean_boundary's_specific_resistance_fOhm_m2": {"r²SCAN": 0.104, "PBEsol": 0.106, "LAK": 0.105}, "added_resistance_fOhm_m2": {"r²SCAN": -0.003, "PBEsol": -0.003, "LAK": -0.003}, "added_as_percent_of_the_clean": {"r²SCAN": -3, "PBEsol": -3, "LAK": -3}, "agreement": "The change is within our margin of 3% in some of the methods.", "in_r²SCAN": {"guest's_neighbours_within_1.25_times_its_shortest_bonds_A": {"Cu": [2.4, 2.61, 2.61, 2.62, 2.62, 2.62, 2.62, 2.63, 2.63, 2.64]}, "widening_over_the_clean_boundary_A": 0.03, "grains'_slide_from_the_start_A": 0.37, "largest_change_in_a_distance_under_3.5_A_from_the_start_A": 2.06, "guest's_Bader_charge_e": 1.59}, "notes_on_the_results": {"doubts": ["From its start at the searched site the grains slid by 0.4 Å, and neighbours' distances changed by up to 2.1 Å. So the boundary has changed its form, and the added resistance includes that.", "In r²SCAN and PBEsol and LAK this cell or the clean one lacks the second, refined self-consistent run, so their difference is less sure."]}}, {"guests_per_nm2": 2.58, "guests'_spacing_along_their_rows_and_between_those_A": [6.7, 5.8], "doubts": ["Some of these results are doubtful; see the notes after them."], "results": {"r²SCAN": {"specific_resistance_fOhm_m2": 0.112, "conductance_per_fOhm_m2": 0.9919, "perfect_crystal's_ballistic_conductance_per_fOhm_m2": 1.12, "percent_of_channels_reflected": 11.1, "percent_that_must_reflect_for_want_of_a_channel_at_the_same_wavevector_of_this_cell": 4.0, "program's_estimate_of_the_k_sum's_error_in_the_conductance_percent": 0.2}, "PBEsol": {"specific_resistance_fOhm_m2": 0.112, "conductance_per_fOhm_m2": 0.9915, "perfect_crystal's_ballistic_conductance_per_fOhm_m2": 1.11, "percent_of_channels_reflected": 11.1, "percent_that_must_reflect_for_want_of_a_channel_at_the_same_wavevector_of_this_cell": 4.0, "program's_estimate_of_the_k_sum's_error_in_the_conductance_percent": 0.2}, "LAK": {"specific_resistance_fOhm_m2": 0.113, "conductance_per_fOhm_m2": 0.9904, "perfect_crystal's_ballistic_conductance_per_fOhm_m2": 1.12, "percent_of_channels_reflected": 11.2, "percent_that_must_reflect_for_want_of_a_channel_at_the_same_wavevector_of_this_cell": 3.5, "program's_estimate_of_the_k_sum's_error_in_the_conductance_percent": 0.3}}, "clean_boundary's_specific_resistance_fOhm_m2": {"r²SCAN": 0.104, "PBEsol": 0.106, "LAK": 0.105}, "added_resistance_fOhm_m2": {"r²SCAN": 0.008, "PBEsol": 0.006, "LAK": 0.009}, "added_as_percent_of_the_clean": {"r²SCAN": 8, "PBEsol": 5, "LAK": 8}, "agreement": "All 3 methods with a value have it raise the resistance, by 5% to 8%.", "in_r²SCAN": {"guest's_neighbours_within_1.25_times_its_shortest_bonds_A": {"Cu": [2.4, 2.58, 2.58, 2.58, 2.58, 2.59, 2.59, 2.64, 2.64, 2.65]}, "widening_over_the_clean_boundary_A": 0.07, "grains'_slide_from_the_start_A": 0.43, "largest_change_in_a_distance_under_3.5_A_from_the_start_A": 2.06, "guest's_Bader_charge_e": 1.59}, "notes_on_the_results": {"doubts": ["From its start at the searched site the grains slid by 0.4 Å, and neighbours' distances changed by up to 2.1 Å. So the boundary has changed its form, and the added resistance includes that.", "In r²SCAN and PBEsol and LAK this cell or the clean one lacks the second, refined self-consistent run, so their difference is less sure."]}}], "the_boundary": {"about": "In r²SCAN, for the clean boundary in the periodic bicrystal. A bond joins atoms within 3.05 Å. An atom is disturbed if its neighbours lie, as a root mean square, over a tenth of the shortest bond from their places in either grain.", "lattice_constants_A": [3.576, 3.576, 3.576], "energy_J_m2": 0.41, "excess_volume_A3_per_A2": 0.11, "repeat's_area_A2": 38.8, "the_boundary's_plane_is": "no mirror or glide plane", "disturbed_atoms_per_nm2": 36.1, "net_bonds_missing_per_nm2": 5.2, "shortest_distances_A": {"bicrystal": {"Cu–Cu": 2.35}, "bulk": {"Cu–Cu": 2.53}}}, "structure_at_2.58_guests_per_nm2": {"guest's_place_among_the_atoms_between_counted_from_0": 34, "repeat_in_the_plane_A": [[6.6894, 0.0, 0.0], [3.3447, 5.7932, 0.0]], "lower_crystal": {"fills_the_heights_below_A": 3.16, "vectors_A": [[0.4778, -2.4828, 0.0], [2.3891, -0.8276, 0.0], [0.9556, -1.1035, 2.0644]], "atoms_A": [["Cu", 5.101, 5.175, 6.256]]}, "atoms_between_A": [["Cu", 0.801, 0.485, 4.191], ["Cu", 6.534, 5.45, 4.191], ["Cu", 8.923, 4.623, 4.193], ["Cu", 4.622, 3.796, 4.191], ["Cu", 7.012, 2.967, 4.193], ["Cu", 2.712, 2.14, 4.193], ["Cu", 5.101, 1.313, 4.193], ["Cu", 5.1, 5.174, 6.256], ["Cu", 3.667, 1.033, 6.256], ["Cu", 5.576, 2.693, 6.256], ["Cu", 6.058, 0.21, 6.256], ["Cu", 1.279, 1.864, 6.259], ["Cu", 3.188, 3.519, 6.259], ["Cu", 7.489, 4.345, 6.259], ["Cu", 6.53, 1.596, 8.318], ["Cu", 4.138, 2.408, 8.319], ["Cu", 7.976, 5.723, 8.319], ["Cu", 3.669, 4.898, 8.322], ["Cu", 2.232, 0.756, 8.323], ["Cu", 6.054, 4.072, 8.323], ["Cu", 8.445, 3.242, 8.33], ["Cu", 0.783, 0.497, 10.383], ["Cu", 4.617, 3.773, 10.383], ["Cu", 6.554, 5.455, 10.384], ["Cu", 5.099, 1.311, 10.388], ["Cu", 8.945, 4.614, 10.395], ["Cu", 7.004, 2.989, 10.396], ["Cu", 2.693, 2.12, 10.396], ["Cu", 5.989, 0.177, 12.47], ["Cu", 3.182, 3.441, 12.47], ["Cu", 1.211, 1.906, 12.472], ["Cu", 5.63, 2.647, 12.474], ["Cu", 7.558, 4.374, 12.476], ["Cu", 3.676, 1.104, 12.476], ["Mg", 5.101, 5.175, 12.574], ["Cu", 6.952, 3.472, 14.635], ["Cu", 2.686, 4.37, 14.638], ["Cu", 4.55, 2.682, 14.641], ["Cu", 2.255, 1.815, 14.641], ["Cu", 4.133, 0.132, 14.644], ["Cu", 6.555, 1.05, 14.646], ["Cu", 5.074, 5.145, 14.979], ["Cu", 8.421, 3.217, 16.716], ["Cu", 6.015, 2.406, 16.732], ["Cu", 8.922, 5.709, 16.733], ["Cu", 3.641, 1.539, 16.734], ["Cu", 6.559, 4.861, 16.821], ["Cu", 1.242, 0.782, 16.823], ["Cu", 4.086, 4.008, 16.823], ["Cu", 5.077, 1.286, 18.811], ["Cu", 7.455, 2.132, 18.836], ["Cu", 7.965, 4.596, 18.836], ["Cu", 3.154, 2.922, 18.836], ["Cu", 5.553, 3.767, 18.843], ["Cu", 2.69, 0.457, 18.844], ["Cu", 3.643, 5.426, 18.844], ["Cu", 4.124, 0.183, 20.897], ["Cu", 6.507, 1.011, 20.897], ["Cu", 2.205, 1.835, 20.903], ["Cu", 4.598, 2.661, 20.897], ["Cu", 6.988, 3.496, 20.903], ["Cu", 2.69, 4.317, 20.903], ["Cu", 5.076, 5.147, 20.906]], "upper_crystal": {"fills_the_heights_above_A": 21.933, "vectors_A": [[1.9113, -1.6552, 0.0], [2.3891, 0.8276, 0.0], [1.4334, -0.2759, 2.0644]], "atoms_A": [["Cu", 6.031, 6.25, 18.836]]}}, "run_times": ["r²SCAN relaxation between two leads, in our DFT code (105 atoms): 12 s on one H200.", "r²SCAN relaxation of a bicrystal and its third vector, in our DFT code, 4 runs (91 to 273 atoms): 132 to 1,195 s each on 32 vCPUs (AMD EPYC, Intel Xeon).", "r²SCAN relaxation between two leads, in our DFT code, 2 runs (105 to 315 atoms): 171 to 663 s each on 32 vCPUs (AMD EPYC 9755, Intel Xeon).", "r²SCAN transmission in our DFT code, 2 runs (161 to 483 atoms): 295 to 1,648 s each on one H100.", "PBEsol transmission in our DFT code, 3 runs (161 to 483 atoms): 173 to 826 s each on one H100.", "LAK transmission in our DFT code, 2 runs (161 to 483 atoms): 260 to 3,590 s each on one H100.", "r²SCAN transmission in our DFT code (161 atoms): 3,506 s on 32 vCPUs (AMD EPYC).", "LAK transmission in our DFT code (161 atoms): 2,570 s on 32 vCPUs (AMD EPYC)."]}